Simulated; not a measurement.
{"subject": "Segregation of Cl in place of Ni to the Σ9 (221)[1-10] symmetric tilt boundary of NiAl (CsCl type)", "series": ["Guests in place of Ni at the Σ9 (221)[1-10] symmetric tilt boundary of NiAl (CsCl type), in which the guest changes", "Cl in place of Ni at the grain boundaries of NiAl (CsCl type), in which the boundary changes"], "method": "Plane-wave PAW r²SCAN, at a cutoff of 480 eV, with no spin–orbit coupling, zero-point energy or entropy. The periodic cell has 168 sites and one guest for every 0.74 nm² of the boundary, 8.6 Å from its images. Its size is fixed, and its second boundary, whose atoms are held, is 13.9 Å away. The learned potential PET-MAD proposed forms at the boundary from 48 starts. r²SCAN relaxed 8 of those forms, mostly the likeliest to be lowest. The perfect crystal, in a cell of 128 sites, was searched likewise. Throughout, the perfect crystal included, the guest replaces one Ni atom. It may prefer another sort of site, which isn't compared here. A guest beside a vacancy wasn't tried, and a large one may lie lower there. Relaxations ran to 0.015 eV/Å, looser than the program's default, on 5 k-points with a Gaussian smearing of 0.25 eV. Each energy is a single point on 30 k-points, at a smearing of 0.15 eV, with a search for lower electronic states, extrapolated to no smearing. In those the program solves a few k-points and interpolates to the rest, which isn't its default, and the search's trials take a coarser mesh. The other cells' meshes are about as dense. The other methods are such single points on r²SCAN's lowest structures, scaled to their own volume of NiAl: PBEsol (390 eV, lengths × 0.9993) and RPBE (390 eV, lengths × 1.0186). Neighbours are an element's atoms up to 1.25 times as far as its nearest. A Bader charge is left out where the program warned that the basins are ill-defined. A segregation energy is a form's energy less that of the guest's lowest form in the perfect crystal, so a negative one means that the boundary binds it. Whether the guest would dissolve or precipitate isn't tested.", "known_errors": "In our tests on 6 cases in conducting compounds, twice the area moved the lowest segregation energy by 0.03 eV on average (3% of the mean size, and at most 0.05 eV), and the change in the work of separation by 0.02 eV on average (2% of the mean size, and at most 0.03 eV). Harder searches on other potentials found a form over 0.05 eV lower, in the bulk or at the boundary, in 1 of 20 random cases, and on the faces in 1 of 20. The wider cells were of NiAl, RuAl and TiN, the searches were in those, ZrN and TaN, and neither had a silicide or an antisite.", "lab_check": "Too few measurements could be compared to pass or fail our segregation energies in conducting compounds. Against the only one, a loosely measured free energy in NiAl, r²SCAN bound the guest too strongly, by 438% of the measured size.", "clean_boundary": {"method": "r²SCAN", "crystal": "CsCl type", "sigma": 9, "disorientation_deg": 38.94, "energy_J_m2": 1.198, "excess_volume_A": 0.5, "roomiest_hole_radius_A": 2.11, "roomiest_hole_radius_in_the_bulk_A": 1.6, "repeat_in_coincidence_cells": 1, "found_by": "A search of 5,180 trials on interatomic potentials, ranked by the learned PET-MAD, varied the grains' slide, the boundary's number of atoms and its repeat, at the crystal's composition. r²SCAN relaxed the lowest candidates, and this is the lowest of those that ended soundly, or the simplest that ties with it. Another form lies within 3% of its energy."}, "in_the_perfect_crystal": [{"form": "in place of Ni", "r²SCAN": {"site_without_the_guest": {"neighbours": "8 Al at a mean 2.48 Å and 6 Ni at a mean 2.86 Å", "Voronoi_volume_A3": 11.7}, "guest_to_neighbours_A": {"Al": [2.58, 2.58, 2.59, 2.59, 2.59, 2.59, 2.6, 2.6], "Ni": [2.97, 2.97, 2.98, 2.98, 2.99, 2.99]}, "guest_Voronoi_volume_A3": 13.3, "largest_move_of_the_host_A": 0.12, "guest_Bader_charge_e": -1.19}}], "at_the_boundary": [{"form": "in place of Ni, 1.3 Å from the plane", "such_places_per_nm2": 4.06, "r²SCAN": {"site_without_the_guest": {"neighbours": "7 Al at a mean 2.54 Å and 4 Ni at a mean 2.56 Å", "Voronoi_volume_A3": 12.0}, "guest_off_that_site_A": 0.59, "guest_to_neighbours_A": {"Al": [2.19, 2.61, 2.73], "Ni": [2.3]}, "guest_Voronoi_volume_A3": 15.3, "largest_move_of_the_host_A": 0.37, "segregation_energy_eV": -1.26}}, {"form": "in place of Ni, 1.9 Å from the plane", "such_places_per_nm2": 4.06, "r²SCAN": {"site_without_the_guest": {"neighbours": "7 Al at a mean 2.47 Å and 5 Ni at a mean 2.72 Å", "Voronoi_volume_A3": 11.8}, "guest_off_that_site_A": 0.87, "guest_to_neighbours_A": {"Ni": [2.23, 2.34], "Al": [2.33, 2.51, 2.66, 2.88]}, "guest_Voronoi_volume_A3": 14.5, "largest_move_of_the_host_A": 0.74, "guest_Bader_charge_e": -1.03, "segregation_energy_eV": -1.21}}, {"form": "in place of Ni, 0.6 Å from the plane (the roomiest site)", "such_places_per_nm2": 4.06, "r²SCAN": {"site_without_the_guest": {"neighbours": "8 Al at a mean 2.54 Å and 5 Ni at a mean 2.81 Å", "Voronoi_volume_A3": 12.2}, "guest_off_that_site_A": 1.0, "guest_to_neighbours_A": {"Al": [2.35, 2.41, 2.43, 2.74, 2.84], "Ni": [2.38, 2.94]}, "guest_Voronoi_volume_A3": 15.4, "largest_move_of_the_host_A": 0.44, "guest_Bader_charge_e": -1.13, "segregation_energy_eV": -1.14}}, {"form": "in place of Ni, 1.7 Å from the plane (the tightest site)", "such_places_per_nm2": 4.06, "r²SCAN": {"site_without_the_guest": {"neighbours": "7 Al at a mean 2.55 Å and 5 Ni at a mean 2.57 Å", "Voronoi_volume_A3": 11.5}, "guest_off_that_site_A": 0.6, "guest_to_neighbours_A": {"Ni": [2.14, 2.31], "Al": [2.39, 2.4, 2.82, 2.83, 2.85, 2.98]}, "guest_Voronoi_volume_A3": 13.2, "largest_move_of_the_host_A": 0.34, "segregation_energy_eV": -0.75}}, {"form": "in place of Ni, 2.0 Å from the plane", "such_places_per_nm2": 4.06, "r²SCAN": {"site_without_the_guest": {"neighbours": "7 Al at a mean 2.46 Å and 5 Ni at a mean 2.71 Å", "Voronoi_volume_A3": 11.7}, "guest_off_that_site_A": 0.74, "guest_to_neighbours_A": {"Al": [2.23, 2.48, 2.69], "Ni": [2.28, 2.39]}, "guest_Voronoi_volume_A3": 14.6, "largest_move_of_the_host_A": 0.5, "guest_Bader_charge_e": -1.07, "segregation_energy_eV": -0.68}}, {"form": "in place of Ni, 1.6 Å from the plane", "such_places_per_nm2": 4.06, "r²SCAN": {"site_without_the_guest": {"neighbours": "8 Al at a mean 2.53 Å and 4 Ni at a mean 2.68 Å", "Voronoi_volume_A3": 11.9}, "guest_off_that_site_A": 1.1, "guest_to_neighbours_A": {"Al": [2.25, 2.26], "Ni": [2.26, 2.26]}, "guest_Voronoi_volume_A3": 14.1, "largest_move_of_the_host_A": 0.58, "guest_Bader_charge_e": -1.06, "segregation_energy_eV": -0.59}}], "lowest_form": {"segregation_energy_eV": {"r²SCAN": -1.26, "PBEsol": -0.9, "RPBE": -1.03}, "agreement": "The methods agree on the sign. In r²SCAN, PBEsol and RPBE the boundary binds the guest. They span 0.36 eV, or 29% of the largest."}, "cohesion": {"method": "The cell is parted at a weak cut, though not the weakest, by 13 Å of vacuum, with a dipole correction, and relaxed. The change in the work of separation is the guest's energy on the faces less that in its lowest form at the boundary (Rice and Wang's measure), so a positive one strengthens it and a negative one embrittles it. This is ideal brittle parting, with no plasticity, and it matters only as far as the guest gathers there. r²SCAN relaxed 8 of the potential's forms on the faces.", "lab_check": "Too few measurements could be compared to pass or fail our changes to cohesion in conducting compounds. r²SCAN had the right sign for 0 of 2 guests that mechanical tests find to strengthen NiAl's boundaries, or for 2 of 2 with the guest left where the cut finds it. No other compound was checked.", "doubts": ["Some of these results are doubtful; see the notes after them."], "with_the_guest_in_its_lowest_form_on_or_just_under_either_face": {"form": "1.3 Å beyond the outermost plane of a face that ends in Ni, with one Ni site left empty 2.9 Å away", "r²SCAN": {"site_without_the_guest": {"neighbours": "4 Al at a mean 2.38 Å and 3 Ni at a mean 2.57 Å"}, "guest_off_that_site_A": 2.88, "guest_to_neighbours_A": {"Al": [2.26], "Ni": [2.29]}, "largest_move_of_the_host_A": 0.21, "guest_Bader_charge_e": -0.77, "change_in_work_function_eV": 0.1, "segregation_energy_eV": -6.21}, "change_in_work_of_separation_eV_per_guest": {"r²SCAN": -4.95, "PBEsol": -4.55, "RPBE": -4.48}, "at_this_coverage": {"r²SCAN": {"J_m2": -1.07, "percent_of_the_clean_work": -26.5}}, "agreement": "The methods agree on the sign. In r²SCAN, PBEsol and RPBE it lowers the work of this parting, which may not be the easiest. They span 0.47 eV, or 9% of the largest."}, "with_the_guest_left_where_that_cut_finds_it": {"form": "1.3 Å beyond the outermost plane of a face that ends in Ni, with one Ni site left empty 2.8 Å away", "r²SCAN": {"site_without_the_guest": {"neighbours": "4 Al at a mean 2.41 Å and 2 Ni at a mean 2.56 Å"}, "guest_off_that_site_A": 2.76, "guest_to_neighbours_A": {"Al": [2.25], "Ni": [2.31]}, "largest_move_of_the_host_A": 0.16, "guest_Bader_charge_e": -0.78, "change_in_work_function_eV": 0.08, "segregation_energy_eV": -5.97}, "change_in_work_of_separation_eV_per_guest": {"r²SCAN": -4.71, "PBEsol": -4.35, "RPBE": -4.24}, "at_this_coverage": {"r²SCAN": {"J_m2": -1.02, "percent_of_the_clean_work": -25.2}}, "agreement": "The methods agree on the sign. In r²SCAN, PBEsol and RPBE it lowers the work of this parting, which may not be the easiest. They span 0.47 eV, or 10% of the largest."}, "notes_on_the_results": {"doubts": ["A form on the faces that relaxed about 0.1 eV lower isn't counted, since in it the guest and another defect lie apart."]}}, "structure": {"about": "The lowest form at the boundary, relaxed in r²SCAN, in Å, from the guest outwards. The boundary is normal to z.", "cell": [[6.075, 6.075, 0.0], [-6.075, 6.075, 0.0], [0.0, 0.0, 27.729]], "atoms": "Cl 0.00 0.00 0.00; Al 0.15 -2.00 -0.87; Ni 0.10 -1.53 1.72; Al -2.15 0.40 -1.43; Al 0.11 2.46 -1.17; Al 2.36 0.41 -1.42; Al -2.04 -0.08 2.02; Ni 0.11 1.12 2.67; Ni -1.93 2.23 0.35; Al 2.24 -0.07 1.99; Ni 2.13 2.21 0.35; Al 0.11 -0.78 -3.33; Al 0.11 3.22 1.31; Ni -1.92 -1.77 -2.54; Al -1.93 -2.92 1.28; Ni 2.13 -1.76 -2.51; Al 2.14 -2.89 1.27; Ni -3.89 0.53 0.30; Ni 0.11 -3.95 0.45; Ni -1.90 2.67 -2.38; Al 0.11 -0.84 4.04; Ni 4.11 0.53 0.30; Ni 2.12 2.67 -2.38; Al -3.90 -1.65 -0.71; Ni -1.90 0.58 -3.81; Ni 0.11 -3.47 -2.55; Al -1.93 2.50 3.01; Al -1.88 -3.75 -1.22; Ni 2.12 0.58 -3.82; Al 2.14 2.49 3.01; Al 0.11 2.06 -3.95; Al 4.11 -1.65 -0.71; Al 2.11 -3.77 -1.23; Ni -1.92 -2.14 3.53; Ni -3.95 -1.54 1.74; Ni 2.13 -2.14 3.53; Al 0.10 -3.55 3.05; Ni 4.17 -1.54 1.75; Ni -1.91 0.53 4.47; Ni -4.02 1.15 2.68; Ni 2.13 0.52 4.47; Ni 0.11 4.34 -2.60; Ni 4.23 1.13 2.69; Al -3.95 -0.76 -3.32; Al 0.11 1.87 4.97; Ni 0.11 3.94 3.57; Al 4.17 -0.76 -3.31; Ni 0.11 -2.79 -4.82; Ni 0.11 0.02 -5.61; Al -1.92 -1.42 -5.13; Al -3.95 -0.84 4.05; Al 2.14 -1.42 -5.12; Al 4.16 -0.84 4.05; Al 0.10 -5.74 -1.29; Al -3.93 2.05 -4.00; Al -1.93 -4.03 -4.00; Ni -1.91 3.28 -4.73; Ni 0.11 -2.86 5.43; Ni 2.13 3.28 -4.73; Al -5.97 -0.08 1.78; Al -1.92 -1.52 5.92; Ni 0.11 -0.17 6.40; Al 2.14 -1.52 5.92; Al -1.91 1.33 -6.11; Ni -1.90 3.19 5.42; Al 2.13 1.33 -6.11; Al -3.94 1.87 4.98; Ni 2.12 3.20 5.42; Ni 0.11 -5.51 -3.84; Al 4.16 1.87 4.98; Ni -3.93 0.01 -5.61; Al 0.11 4.65 -5.14; Ni 4.15 0.01 -5.61; Ni 0.11 2.67 -6.54; Ni 0.11 -5.57 4.48; Al -1.92 1.16 6.86; Al 2.13 1.16 6.86; Al 0.11 -2.02 -7.08; Al 0.11 4.55 5.93; Ni -3.95 -0.17 6.41; Ni -1.92 -3.40 -6.55; Ni 4.16 -0.18 6.41; Ni 2.14 -3.40 -6.55; Al 0.11 -4.77 -6.13; Ni -1.92 -0.69 -7.50; Ni 0.11 2.52 7.38; Ni 2.14 -0.70 -7.50; Al 0.11 0.66 -7.99; Al 0.11 -2.20 7.80; Al -3.94 -2.04 -7.05; Al -1.91 4.04 -7.05; Ni -1.92 -3.55 7.38; Al 0.11 -4.91 6.86; Ni 2.13 -3.55 7.38; Ni -1.92 -0.89 8.31; Ni 2.14 -0.89 8.31; Al 0.11 0.51 8.78; Al -1.92 3.87 7.79; Ni -1.92 2.02 -8.48; Al -3.94 0.66 -7.99; Al 2.13 3.87 7.79; Ni 2.14 2.02 -8.48; Al 4.16 0.66 -7.99; Ni 0.11 5.37 -7.51; Ni 0.11 -4.05 -8.49; Al -1.91 -2.71 -8.94; Ni -1.92 1.88 9.16; Al 0.11 3.35 -8.94; Ni 0.11 -1.34 -9.46; Al 2.14 -2.71 -8.94; Ni 2.13 1.88 9.16; Al -3.94 0.52 8.79; Al 4.16 0.52 8.79; Ni 0.11 5.18 8.31; Al -1.92 0.01 -9.85; Ni 0.11 -4.20 9.16; Al 2.14 0.01 -9.85; Ni 0.11 -1.49 10.10; Ni -3.94 -1.35 -9.45; Al 0.11 3.13 9.89; Ni 4.16 -1.35 -9.45; Ni 0.11 1.30 -10.36; Al -1.92 -2.95 9.89; Al 2.13 -2.95 9.89; Al -1.91 -0.17 10.64; Al 2.14 -0.17 10.64; Ni -3.94 -1.49 10.10; Ni 4.16 -1.49 10.10; Ni -3.94 1.30 -10.36; Ni 4.16 1.30 -10.36; Ni 0.11 0.90 11.30; Al 0.11 -3.31 -10.88; Al -1.91 2.76 -10.88; Al 2.14 2.76 -10.88; Al -5.96 0.00 -9.86; Ni -1.92 -1.92 -11.23; Ni 2.14 -1.92 -11.23; Ni -1.91 2.50 11.47; Ni 2.14 2.50 11.47; Ni 0.11 4.15 -11.23; Ni -3.94 0.90 11.30; Ni 0.11 -3.57 11.47; Ni 4.16 0.90 11.30; Al 0.11 -0.75 -12.13; Al 0.11 5.90 10.65; Ni -1.92 0.72 -12.14; Ni 2.14 0.72 -12.14; Al 0.11 -1.20 12.58; Al -3.94 -0.75 -12.12; Al 0.11 2.08 -12.60; Al 4.16 -0.75 -12.12; Al 0.11 2.94 12.62; Al -1.91 -3.14 12.62; Al 2.14 -3.14 12.62; Al -3.94 -1.20 12.58; Ni 0.11 -5.36 -12.14; Al 4.16 -1.20 12.58; Al -1.91 0.83 13.17; Al -1.91 -3.99 -12.60; Al 2.14 0.83 13.17; Al -3.94 2.09 -12.60; Ni -1.91 -1.36 -13.59; Ni 2.14 -1.36 -13.59; Ni 0.11 -3.02 -13.52; Ni -1.91 3.05 -13.52; Ni 2.14 3.05 -13.52; Al 0.11 -5.25 13.17; Ni 0.11 4.72 -13.59"}, "run_times": ["relaxations with the learned potential PET-MAD, which propose the guest's sites, 3 runs (128 to 168 atoms): 73 to 248 s each on 16 vCPUs (AMD EPYC, Intel Xeon).", "r²SCAN relaxation, 17 runs (128 to 168 atoms): 86 to 367 s each on 8 vCPUs (AMD EPYC, Intel Xeon).", "r²SCAN single point, with a search for lower electronic states, in the DFT code, 3 runs (128 to 168 atoms): 30 to 66 s each on one H200.", "r²SCAN single point, with a search for lower electronic states, in the DFT code, 3 runs (128 to 168 atoms): 33 to 75 s each on one H100.", "PBEsol stresses of the perfect crystal, for its lattice, in the DFT code (2 atoms): 5 s on 16 vCPUs (AMD EPYC).", "PBEsol single point, with a search for lower electronic states, in the DFT code, 2 runs (128 to 168 atoms): 26 to 29 s each on one H100.", "PBEsol single point, with a search for lower electronic states, in the DFT code, 4 runs (128 to 168 atoms): 18 to 35 s each on one H200.", "RPBE stresses of the perfect crystal, for its lattice, in the DFT code (2 atoms): 7 s on 16 vCPUs (AMD EPYC).", "RPBE single point, with a search for lower electronic states, in the DFT code, 5 runs (128 to 168 atoms): 18 to 34 s each on one H200.", "r²SCAN single point, with a search for lower electronic states, in the DFT code, 7 runs (168 atoms): 573 to 743 s each on 16 vCPUs (AMD EPYC).", "PBEsol single point, with a search for lower electronic states, in the DFT code (168 atoms): 250 s on 16 vCPUs (AMD EPYC).", "RPBE single point, with a search for lower electronic states, in the DFT code (168 atoms): 419 s on 16 vCPUs (AMD EPYC).", "r²SCAN relaxation, 8 runs (168 atoms): 13 to 26 s each on one H200.", "r²SCAN relaxation, 3 runs (168 atoms): 13 to 30 s each on one H100.", "RPBE single point, with a search for lower electronic states, in the DFT code (168 atoms): 31 s on one H100."]}